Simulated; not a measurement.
{"formula": "C12H16N2O5", "space_group": "P-1", "property": "refractive index and optical absorption", "method": {"name": "r²SCAN+rVV10 by independent particles, moved to HSE06's gap, without excitons, local fields, phonons or spin–orbit coupling", "program": "dft", "known_error": "In our tests on three crystals of molecules or rare-gas atoms the refractive index was 6 to 9% too high, partly because their relaxed cells are denser than the measured ones."}, "notes": ["Local fields, which are strong in a molecule or a molecular ion, would lower the index most along its bonds, and can halve the birefringence, though they hardly changed a carbonate's.", "The onsets rest on HSE06's gap, which is too narrow in such crystals, and leave out excitons, which lower a real edge and so take back much of that error, or reverse it. In our two tests, that gap lay 0.3 and 0.4 eV above the measured edge of absorption.", "Coordinates of k are in the reciprocal axes of the conventional cell.", "The remaining notes are on the crystal's structure and ground state.", "In a crystal of molecules, the gap in r²SCAN+rVV10 was typically 35 to 45% narrower than by G₀W₀ in our tests."], "caution": "Some of these results are doubtful; see the notes after them.", "values": {"refractive_index_at_long_wavelengths": 1.66, "electronic_permittivity": 2.76, "refractive_index_at_589_nm": 1.68, "refractive_index_at_589_nm_by_polarisation": {"at 53° from b": 1.49, "at 35° from a": 1.76, "at 42° from b": 1.79}, "birefringence_at_long_wavelengths": 0.273, "birefringence_at_589_nm": 0.296, "abbe_number": 37, "onset_of_direct_absorption_at_1_per_μm_eV": 4.82, "onset_above_band_gap_eV": 0.38, "onset_of_direct_absorption_at_10_per_μm_eV": 5.3, "direct_absorption_at_589_nm_per_μm": 0, "efficiency_of_an_ideal_solar_cell_0.5_μm_thick_by_direct_absorption_percent": 0.0}, "structure": {"cell": {"a": 4.905, "b": 5.129, "c": 23.793, "alpha": 91.39, "beta": 91.31, "gamma": 95.13}, "sites": [["C", "2i", 0.0514, 0.4329, 0.0988], ["C", "2i", 0.0636, 0.2411, 0.2932], ["C", "2i", 0.0609, 0.9013, 0.9807], ["C", "2i", 0.0867, 0.0111, 0.5271], ["C", "2i", 0.0772, 0.9779, 0.7978], ["C", "2i", 0.1122, 0.7757, 0.7538], ["C", "2i", 0.1394, 0.4082, 0.6698], ["C", "2i", 0.1486, 0.2179, 0.0626], ["C", "2i", 0.2361, 0.768, 0.5353], ["C", "2i", 0.3119, 0.5989, 0.7575], ["C", "2i", 0.3255, 0.4129, 0.7147], ["C", "2i", 0.4425, 0.7813, 0.5831], ["H", "2i", 0.0453, 0.959, 0.4372], ["H", "2i", 0.0888, 0.5998, 0.543], ["H", "2i", 0.1384, 0.7455, 0.0054], ["H", "2i", 0.1464, 0.2641, 0.6359], ["H", "2i", 0.1654, 0.6602, 0.1629], ["H", "2i", 0.2194, 0.1057, 0.2987], ["H", "2i", 0.2366, 0.9973, 0.9593], ["H", "2i", 0.2344, 0.184, 0.5264], ["H", "2i", 0.2191, 0.069, 0.0904], ["H", "2i", 0.272, 0.416, 0.3853], ["H", "2i", 0.2661, 0.194, 0.8621], ["H", "2i", 0.3341, 0.3026, 0.0424], ["H", "2i", 0.3386, 0.7135, 0.497], ["H", "2i", 0.4511, 0.6028, 0.7937], ["H", "2i", 0.4761, 0.9947, 0.8247], ["H", "2i", 0.4766, 0.2714, 0.7156], ["O", "2i", 0.1456, 0.9208, 0.199], ["O", "2i", 0.1587, 0.4619, 0.9101], ["O", "2i", 0.2236, 0.5022, 0.1415], ["O", "2i", 0.4063, 0.4202, 0.419], ["O", "2i", 0.4675, 0.9515, 0.6202], ["N", "2i", 0.0504, 0.4209, 0.334], ["N", "2i", 0.2862, 0.0457, 0.8334]], "relaxed_in": "r²SCAN+rVV10", "starting_structure": "a measured one from the Crystallography Open Database"}, "ground_state": {"method": "r²SCAN+rVV10", "program": "dft", "energy_above_hull_meV_per_atom": 138, "magnetic_order": "none"}, "notes_on_the_results": {"notes": ["Every transition is moved up by 1.28 eV, which makes the least direct gap 4.49 eV, as in HSE06. The band gap in HSE06 is 4.44 eV, and without phonons nothing is absorbed between the two.", "The transition across r²SCAN+rVV10's least direct gap, at the zone-boundary point k = (0.5, 0, 0), is weak: its Kane energy 2|p|²/m is 0.02 eV, as a mean over polarisations. That is summed over the 2 transitions within about 0.03 eV of the lowest. The first transition at that point whose mean Kane energy is 1 eV or more lies 1.03 eV higher.", "Direct absorption that is under 1 per μm, but can still matter in a thick piece, begins at the least direct gap of 4.49 eV.", "Some polarisation reaches 1 per μm at 4.60 eV, but from 4.87 to 5.16 eV none does, and only at 5.29 eV do they all. The first polarisation lies at 18° from c and the last at 41° from c, 54° apart. In between, the strongest absorption falls back to 0.00 per μm, at 5.02 eV.", "Up to 11 eV, the mean ε₂, smoothed by 0.1 eV, has 5 peaks, of which the lowest in energy and the most prominent are 2.1 at 5.5 eV, 2.4 at 6.5 eV, 1.6 at 7.3 eV and 2.6 at 8.5 eV.", "A weaker band lies below the main absorption, and the onset at 1 per μm may be either's.", "The remaining notes are on the crystal's structure and ground state.", "Its volume ends 7% smaller than in the measured structure from which it began. The calculation leaves out thermal and zero-point expansion."]}, "run_times": {"this_property": ["HSE06 single point with band energies (70 atoms, 16 k-points, bands at 5 k-points): 34 s on 32 vCPUs (Intel Xeon).", "r²SCAN+rVV10 single point with independent-particle optics (70 atoms, 30 k-points, 259 bands, k·p interpolation between the k-points): 65 s on 16 vCPUs (Intel Xeon).", "r²SCAN+rVV10 single point with independent-particle optics (70 atoms, 30 k-points, 1 k-point for the optics, 94 empty bands): 66 s on 16 vCPUs (Intel Xeon).", "Together these used 53 vCPU-minutes."]}}